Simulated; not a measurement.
{"formula": "YbCu2", "space_group": "P6_3/mmc", "property": "optical response and colour of a metal", "method": {"name": "r²SCAN", "program": "dft", "known_error": "In our tests on 21 metals, its reflectance near 633 nm missed the measured one by 4 percentage points in the median, but by 19 to 28 in copper, TiN and AuAl₂, and in an earlier test by 38 in VN."}, "notes": ["The spectrum is that of independent particles, without local fields or spin–orbit coupling. The free electrons' damping isn't calculated, but taken as 0.1 eV. The transitions between bands are smeared by 0.1 eV, and their lifetimes, which would smooth peaks and dips, are left out.", "A reflectance is a flat surface's at normal incidence, and the colour is that of its mirror reflection in daylight. They and ε are means over polarisations. The film is free-standing and has that mean ε, and the sunlight is AM1.5G. The sphere is far smaller than the wavelength, and a value for a range is a mean over photon energy.", "r²SCAN puts the filled d bands of Cu too high, so any transitions from them begin too low, in a true metal by some tenths of an eV. Correlation, which makes the electrons of a narrow f band heavier, is left out, so the real plasma energies are probably lower. r²SCAN misplaces the f levels of Yb, so the transitions from or to them are unreliable.", "The lowest plasmon is taken as the first energy at which ε₁ rises through zero with an ε₂ under 2, or under 5 if that zero is sharp. The strongest peak of energy loss can lie far higher. Over 8 eV ε₁ often grazes zero, so the plasmon can be many eV wide, and another zero could have counted. Its energy hasn't been tested against measurement.", "The remaining notes are on the crystal's structure and ground state.", "A real form can lie above another if it is made at high pressure or temperature. DFT can also misrank two forms, as r²SCAN puts rutile above anatase, and hcp Co above bcc.", "r²SCAN binds trivalent Yb too weakly, by about 0.6 eV for each Yb atom beyond its usual error, and divalent YbCl₂ by 0.4, in our tests against measurement. It also puts Yb's filled 4f levels too high, which narrows the gap of a compound of divalent Yb or closes it."], "caution": "The crystal's structure or ground state is in some doubt; see the notes after the results.", "values": {"unscreened_plasma_energy_of_free_electrons_eV": 2.74, "least_unscreened_plasma_energy_over_polarisations_eV": 2.57, "polarisation_of_plasmon_and_onset": "along c", "lowest_plasmon_eV": 10.6, "interband_onset_eV": null, "reflectance_percent": {"450 nm": 53, "550 nm": 58, "633 nm": 66, "650 nm": 67}, "permittivity_at_633_nm": {"ε1": -9.9, "ε2": 13}, "interband_ε2": {"0.5 eV": 130, "0.75 eV": 85, "1 eV": 50, "1.25 eV": 31, "1.5 eV": 22, "2 eV": 13, "3 eV": 10, "5 eV": 4.7}, "plasmonic_quality_−ε1/ε2_at_633_nm": 0.74, "colour_CIELAB": {"L*": 81, "a*": 2, "b*": 5, "C*": 5}, "sunlight_absorbed_by_an_opaque_piece_percent": 32, "daylight_through_a_10_nm_film_percent": 31, "width_of_hyperbolic_range_eV": 0.0, "absorption_of_a_small_sphere_in_water_um2_per_um3": {"400 to 700 nm": 21, "700 to 1350 nm": 4.1}, "mean_interband_ε2_from_800_to_2500_nm": 58}, "structure": {"cell": {"a": 5.174, "c": 8.412}, "sites": [["Yb", "4f", "1/3", "2/3", 0.0591], ["Cu", "2a", 0, 0, 0], ["Cu", "6h", 0.835, 0.67, 0.25]], "relaxed_in": "r²SCAN", "starting_structure": "a calculated one from the Materials Project"}, "ground_state": {"method": "r²SCAN", "program": "dft", "energy_above_hull_meV_per_atom": 8, "magnetic_order": "none"}, "notes_on_the_results": {"notes": ["The free electrons' plasma energy is 2.74 eV (2.6 across c and 3.0 along c). The plasmon is given for light polarised along c, where the crystal conducts best. With the transitions between bands, the lowest plasmon lies at 10.60 eV, where that polarisation's ε₁ rises through zero and ε₂, with the free electrons' part, is 1.5.", "For light polarised along c, the ε₂ of the transitions between bands is already over 1 at 0.3 eV, the lowest energy that is looked at, so no onset is given. A clear window, in which it stays under 1 just above the plasmon, is looked for only where the plasmon lies under 5 eV.", "At 633 nm, depending on the polarisation, it reflects 67% across c and 63% along c, a contrast of 4 points.", "The absorption of a small sphere of it in water has no strong, clear peak between 0.5 and 5 eV, but rises to 97 μm² per μm³ by 5 eV. The sphere's plasmon needs ε₁ near −3.5 and a small ε₂.", "The remaining notes are on the crystal's structure and ground state.", "The crystal lies 8 meV per atom above another structure of this formula, a measured one (COD 1524587) in space group Imma.", "Spin–orbit coupling takes the ground state's density of states at the Fermi level from 0.63 to 1.13 per eV per atom. So large a change may come from a sharp peak, and is then unreliable."]}, "run_times": {"this_property": ["r²SCAN single point with independent-particle optics (12 atoms, 405 k-points, 206 bands, k·p interpolation between the k-points): 3.7 min on 4 vCPUs (Intel Xeon)."]}}